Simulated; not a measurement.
{"formula": "Sr2CuAgP2", "space_group": "P-6m2", "property": "effective masses", "method": {"name": "r²SCAN without spin–orbit coupling or phonons, as the bare bands' conductivity masses, averaged over each edge's carriers at 300 K", "program": "The DFT code and BoltzTraP2 26.3.1"}, "notes": ["A carrier's mass is the harmonic mean over directions.", "The distance to the next band is the least at one k-point, among the states within 0.1 eV of the edge.", "Spin–orbit coupling splits a degenerate valence top, and can make the holes' density-of-states mass lighter.", "Coordinates of k are in the reciprocal axes of the conventional cell."], "caution": "Some of these results are doubtful; see the notes after them.", "values": {"electron_mass_mₑ": 0.76, "electron_masses_by_direction_mₑ": {"in the ab plane": 0.55, "along c": 3.3}, "electron_density_of_states_mass_mₑ": 2.8, "effective_density_of_conduction_states_at_300_K_per_cm3": 1.2e+20, "conduction_bottom_at": "near k = (0.5, 0, 0.14)", "distance_to_the_next_conduction_band_eV": 0.12, "hole_mass_mₑ": 0.22, "hole_masses_by_direction_mₑ": {"in the ab plane": 0.16, "along c": 1.2}, "hole_density_of_states_mass_mₑ": 0.46, "effective_density_of_valence_states_at_300_K_per_cm3": 7.9e+18, "valence_top_at": "Γ", "distance_to_the_next_valence_band_eV": 0.0}, "structure": {"cell": {"a": 4.272, "c": 8.394}, "sites": [["Sr", "2g", 0, 0, 0.247], ["Cu", "1c", "1/3", "2/3", 0], ["Ag", "1f", "2/3", "1/3", 0.5], ["P", "1d", "1/3", "2/3", 0.5], ["P", "1e", "2/3", "1/3", 0]], "relaxed_in": "r²SCAN", "starting_structure": "a calculated one from the Open Quantum Materials Database"}, "ground_state": {"method": "r²SCAN", "program": "dft", "energy_above_hull_meV_per_atom": 30, "magnetic_order": "none"}, "notes_on_the_results": {"notes": ["Two bands meet at the valence top, to within 5 meV.", "The gap of these bands, 0.25 eV, is well under HSE06's with spin–orbit coupling, 0.63, so a light band's mass is probably too light.", "The remaining notes are on the crystal's structure and ground state.", "In r²SCAN, a gap as narrow as this crystal's is often half the real one, or less."], "on_the_method": {"known_error": "These bands' gap is far from HSE06's, which our tests don't cover, and a light band's mass can then be off by a factor of two or more."}}, "run_times": {"this_property": ["r²SCAN single point with band energies, 5 runs (6 atoms, 256 k-points): from 12 s (bands at 42 k-points) to 26 s (bands at 167 k-points) on 4 vCPUs (Intel Xeon), summing to 90 s.", "r²SCAN single point with band energies, 2 runs (6 atoms, 256 k-points, bands at 320 k-points): 10 to 12 s each on 16 vCPUs (AMD EPYC).", "BoltzTraP2, band interpolation and Boltzmann transport (6 atoms, 4 bands, 497 irreducible k-points): 28 s on 4 vCPUs (Intel Xeon).", "Together these used 14 vCPU-minutes."]}}